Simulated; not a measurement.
{"formula": "LaWO4Cl", "space_group": "Pnma", "property": "refractive index and optical absorption", "method": {"name": "r²SCAN by independent particles, moved to HSE06's gap, without excitons, local fields, phonons or spin–orbit coupling", "program": "dft", "known_error": "In our tests on 54 crystals with direct gaps over 1.2 eV, it missed the refractive index measured below the gap by 3% on average, while Abbe numbers were about a quarter too high, and absorption near the edge was often only half the measured."}, "notes": ["If p, d or f levels of W form a band edge, spin–orbit coupling mixes them, which can brighten a weak or forbidden transition, though not one that parity forbids, and can shrink the spread between polarisations. r²SCAN misplaces the f levels of La, so the transitions from or to them are unreliable.", "The onsets share the error of HSE06's gap. In our tests on 35 oxides of early transition metals to which it gave over 4 eV, HSE06's gap was always wider than the measured one, mostly an edge of absorption, by 1.0 eV on average.", "The remaining notes are on the crystal's structure and ground state.", "A real form can lie above another if it is made at high pressure or temperature. DFT can also misrank two forms, as r²SCAN puts rutile above anatase, and hcp Co above bcc.", "In a wide-gap oxide of Ti, V, Nb, Ta, Mo or W, the gap in r²SCAN is typically 0 to 15% below the measured edge of absorption, by our tests."], "values": {"refractive_index_at_long_wavelengths": 2.03, "electronic_permittivity": 4.14, "refractive_index_at_589_nm": 2.08, "refractive_index_at_589_nm_by_polarisation": {"along a": 2.1, "along b": 2.05, "along c": 2.09}, "birefringence_at_long_wavelengths": 0.041, "birefringence_at_589_nm": 0.044, "abbe_number": 33, "onset_of_direct_absorption_at_1_per_μm_eV": 5.09, "onset_above_band_gap_eV": 0.36, "onset_of_direct_absorption_at_10_per_μm_eV": 5.66, "direct_absorption_at_589_nm_per_μm": 0, "efficiency_of_an_ideal_solar_cell_0.5_μm_thick_by_direct_absorption_percent": 0.0}, "structure": {"cell": {"a": 19.218, "b": 5.809, "c": 4.014}, "sites": [["La", "4c", 0.1025, 0.25, 0.2472], ["W", "4c", 0.3193, 0.25, 0.1816], ["O", "4c", 0.2285, 0.25, 0.257], ["O", "4c", 0.3233, 0.25, 0.7399], ["O", "8d", 0.1341, 0.0176, 0.7516], ["Cl", "4c", 0.4845, 0.25, 0.7523]], "relaxed_in": "r²SCAN", "starting_structure": "a calculated one from the Materials Project"}, "ground_state": {"method": "r²SCAN", "program": "dft", "energy_above_hull_meV_per_atom": 11, "magnetic_order": "none"}, "notes_on_the_results": {"notes": ["Every transition is moved up by 0.88 eV, which makes the least direct gap 4.73 eV, as in HSE06. That is also its band gap.", "The transition across r²SCAN's least direct gap, at Γ, is weak: its Kane energy 2|p|²/m is 0.01 eV, as a mean over polarisations (0.00 along a, 0.00 along b and 0.04 along c). Several states lie at each end, and the Kane energy is summed over those at one end. The first transition at that point whose mean Kane energy is 1 eV or more lies 1.22 eV higher.", "Direct absorption that is under 1 per μm, but can still matter in a thick piece, begins at the least direct gap of 4.73 eV.", "Some polarisation reaches 1 per μm at 4.94 eV, and at 5.33 eV all of them do, a spread of 0.38 eV. By axis, it is first reached at 5.16 eV along a, 4.94 eV along b and 5.33 eV along c.", "Up to 12 eV, the mean ε₂, smoothed, has peaks of 5.9 at 6.3 eV, 6.0 at 8.4 eV and 5.4 at 9.7 eV.", "The remaining notes are on the crystal's structure and ground state.", "The crystal lies 11 meV per atom above another structure of this formula, one built by analogy with a form of LaMoO₄Cl, in space group P2_1/c."]}, "run_times": {"this_property": ["HSE06 single point with band energies (28 atoms, 18 k-points, bands at 7 k-points): 32 s on 16 vCPUs (AMD EPYC).", "r²SCAN single point with independent-particle optics, 2 runs (28 atoms, 40 k-points): 53 s (1 k-point for the optics, 119 empty bands) and 18 min (160 empty bands) on 4 vCPUs (AMD EPYC).", "Together these used 85 vCPU-minutes."]}}